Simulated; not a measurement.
{"formula": "Sc6Fe", "space_group": "Pnma", "property": "Bader charges", "method": {"name": "r²SCAN, with Bader's analysis of an all-electron density by linearised augmented plane waves (LAPW), on the structure that was relaxed by PAW", "program": "The DFT code, after a first analysis in the DFT code", "known_error": "LAPW is used since a first analysis by PAW showed a very flat density between the atoms. There a small change of the density can create, remove or multiply the electrons outside the atoms, and the DFT code warns that even a small error or strain can change an atom's charge by over 1 e. We give no figure for LAPW's own error, and these values are for one functional, one volume and one k-mesh, and for its default basis. A larger basis can still change or remove a faint maximum."}, "notes": ["Sites are numbered by element in the order of the structure's list, and are given only where an element's atoms differ by 0.05 e or more.", "A Bader charge is not an oxidation state: in a salt it's usually smaller, and in an alloy it also counts how the atoms share the space.", "Our own script averages the atoms' charges, and gives any maximum of the density on a bond between two like atoms of a non-metal or metalloid to those atoms.", "Electrons between the atoms, as in an electride, count as an atom's unless the density has a maximum there.", "The remaining notes are on the crystal's structure and ground state.", "r²SCAN puts the magnetic metals Cr, Fe and Co too low in energy beside many of their compounds, so one that has been made can seem unstable, most of all where that element is among its competing phases.", "r²SCAN can give a metal moments that are too large, or that the real one lacks, and can choose the wrong order."], "caution": "The crystal's structure or ground state is in some doubt; see the notes after the results.", "values": {"mean_charges_e": {"Sc": 0.67, "Fe": -3.61}, "charges_of_unlike_sites_e": {"Sc1": 0.88, "Sc2": 0.78, "Sc3": 0.8, "Sc4": 0.39}, "mean_basin_volumes_Å3": {"Sc": 19.6, "Fe": 38.2}, "electrons_outside_the_atoms_per_formula_unit": 0.42}, "structure": {"cell": {"a": 10.904, "b": 10.088, "c": 5.791}, "sites": [["Sc", "4c", 0.0063, 0.25, 0.2286], ["Sc", "4c", 0.2562, 0.25, 0.9345], ["Sc", "8d", 0.0015, 0.5751, 0.2578], ["Sc", "8d", 0.2427, 0.5742, 0.907], ["Fe", "4c", 0.1313, 0.25, 0.5813]], "relaxed_in": "r²SCAN", "starting_structure": "a calculated one from the Alexandria database"}, "ground_state": {"method": "r²SCAN", "program": "dft", "energy_above_hull_meV_per_atom": 106, "magnetic_order": "antiferromagnetic", "kind_of_order_is_decided_in_this_method": false}, "notes_on_the_results": {"notes": ["The density has maxima away from the nuclei, whose 0.42 electrons per formula unit belong to no atom.", "Those maxima are faint: on the way to a nearby nucleus the density falls by at most 0.55%. The charges of a formula unit's atoms add up to the electrons outside the atoms, and so depend on them too.", "Without the faint maxima, the charge of one of Sc's sites would be about 0.11 e lower, by a rough estimate that shares each maximum equally among its nearest atoms.", "No other run in this record confirms LAPW's figures.", "The LAPW run was spin-polarised, and its cell of 28 atoms ended with an absolute magnetisation of 8.30 μB, for the first analysis's 7.86.", "The basins leave out 2% of the cell, where the density is under 0.001 electrons per bohr³ or belongs to no atom.", "The remaining notes are on the crystal's structure and ground state.", "The magnetic order is undecided, since the lowest states are too close to rank with confidence."]}, "run_times": {"this_property": ["r²SCAN single point with Bader charges (28 atoms, 160 k-points, spin-polarised): 4.2 min on 16 vCPUs (AMD EPYC).", "r²SCAN all-electron LAPW single point with Bader charges (28 atoms, 160 k-points, spin-polarised): 41 min on 16 vCPUs (Intel Xeon).", "Together these used 12 vCPU-hours."]}}